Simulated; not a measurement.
{"subject": "Segregation of W in place of Co to the coincidence interface of Si-terminated CoSi2(111) with Ta-terminated WC-type TaN(0001)", "series": ["Guests in place of Co at the coincidence interface of Si-terminated CoSi2(111) with Ta-terminated WC-type TaN(0001), in which the guest changes", "W in place of Co at the interfaces of CoSi2 (fluorite), in which the other material or the faces that meet changes"], "method": "Plane-wave PAW r²SCAN, at a cutoff of 510 eV, with no spin–orbit coupling, zero-point energy or entropy. The periodic cell has 189 sites and one guest for every 0.86 nm² of the interface, 9.9 Å from its images. Its size is fixed, and its second interface, whose atoms are held, is 15.5 Å away across the CoSi2. The learned potential PET-MAD proposed forms at the interface from 50 starts. r²SCAN relaxed 7 of those forms, mostly the likeliest to be lowest. The perfect crystal, in a cell of 96 sites, was searched likewise. Throughout, the perfect crystal included, the guest replaces one Co atom. It may prefer another sort of site, which isn't compared here. A guest beside a vacancy wasn't tried, and a large one may lie lower there. Nor was it tried on the sites of the TaN or inside that, where it may lie lower. Relaxations ran to 0.015 eV/Å, looser than the program's default, on 4 k-points with a Gaussian smearing of 0.25 eV. Each energy is a single point on 24 k-points, at a smearing of 0.15 eV, with a search for lower electronic states, extrapolated to no smearing. In those the program solves a few k-points and interpolates to the rest, which isn't its default, and the search's trials take a coarser mesh. The other cells' meshes are about as dense. The other methods are such single points on r²SCAN's lowest structures, scaled to their own volume of CoSi2: PBEsol (480 eV, lengths × 0.9993) and RPBE (480 eV, lengths × 1.0144). Neighbours are an element's atoms up to 1.25 times as far as its nearest. A segregation energy is a form's energy less that of the guest's lowest form in the perfect crystal, so a negative one means that the interface binds it. Whether the guest would dissolve or precipitate isn't tested.", "known_errors": "In our tests on 6 cases at interfaces, twice the area moved the lowest segregation energy by 0.04 eV on average (8% of the mean size, and at most 0.11 eV), and the change in the work of separation by 0.07 eV on average (8% of the mean size, and at most 0.18 eV). Harder searches on other potentials found a form over 0.05 eV lower, in the bulk or at the interface, in none of 20 random cases, and on the faces in 4 of 20. None of those tests had a compound wire or SiO2. ", "lab_check": "Too few measurements could be compared to pass or fail our segregation energies at interfaces. Against the only one, a loosely measured enthalpy at Al's interface with Al₂O₃, r²SCAN bound the guest too weakly, by 57% of the measured size.", "clean_interface": {"method": "r²SCAN", "surface_cells_of_wire_and_partner": [7, 12], "angle_between_their_shortest_lattice_vectors_deg": 10.9, "wire_strain_percent": 0, "partner_principal_strains_percent": [-2.2, -2.2], "wire_thickness_A": 15.5, "partner_thickness_A": 11.0, "wire_atoms_in_a_full_layer": 21, "wire_atoms_added_at_the_interface": 0, "wires_outer_layers": [{"atoms": 21, "spacing_from_the_partners_first_layer_A": 2.78}], "pairs_across_the_interface": {"Co-N": {"shortest_A": 3.96}, "Co-Ta": {"shortest_A": 2.75, "within_3.55_A": {"pairs_per_nm2": 21.0, "mean_A": 3.06}}, "Si-N": {"shortest_A": 3.57}, "Si-Ta": {"shortest_A": 2.42, "within_3.37_A": {"pairs_per_nm2": 25.7, "mean_A": 2.79}}}, "a_layer_of_the_wire": "It has 3 planes, over which its values are means. The outermost plane is 2.15 Å from the partner's first layer.", "work_of_separation_J_m2": 3.88, "work_of_parting_one_layer_within_the_wire_J_m2": 2.96, "found_by": "learned potentials' searches over translations and the number of the wire's formula units, with the lowest forms relaxed in r²SCAN. The orientation and termination were chosen, and the interface was kept sharp."}, "in_the_perfect_crystal": [{"form": "off its site, with one Co site left empty 2.6 Å away", "r²SCAN": {"site_without_the_guest": {"neighbours": "8 Si at a mean 2.30 Å", "Voronoi_volume_A3": 10.6}, "guest_off_that_site_A": 2.56, "guest_to_neighbours_A": {"Si": [2.42, 2.42, 2.42, 2.42, 2.52, 2.52, 2.52, 2.52], "Co": [2.68, 2.68, 2.68, 2.68, 2.69]}, "guest_Voronoi_volume_A3": 11.5, "largest_move_of_the_host_A": 0.19, "guest_Bader_charge_e": 0.12}}], "at_the_interface": [{"form": "in place of Co, 1.5 Å from the plane", "such_places_per_nm2": 1.17, "r²SCAN": {"site_without_the_guest": {"neighbours": "7 Si at a mean 2.36 Å and 3 Ta at a mean 3.12 Å", "Voronoi_volume_A3": 12.4}, "guest_off_that_site_A": 0.4, "guest_to_neighbours_A": {"Si": [2.46, 2.48, 2.52, 2.53, 2.58, 2.72, 2.74], "Ta": [2.74, 2.93, 3.3], "Co": [3.2, 3.61, 3.96, 3.97]}, "guest_Voronoi_volume_A3": 14.8, "largest_move_of_the_host_A": 0.59, "guest_Bader_charge_e": -0.01, "segregation_energy_eV": -1.73}}, {"form": "in place of Co, 1.4 Å from the plane (the roomiest site)", "such_places_per_nm2": 1.17, "r²SCAN": {"site_without_the_guest": {"neighbours": "7 Si at a mean 2.39 Å and 3 Ta at a mean 3.03 Å", "Voronoi_volume_A3": 12.5}, "guest_to_neighbours_A": {"Si": [2.44, 2.46, 2.47, 2.48, 2.62, 2.7, 2.72], "Ta": [2.74, 2.99, 3.15], "Co": [3.28, 3.33, 3.91, 3.97, 4.1]}, "guest_Voronoi_volume_A3": 14.6, "largest_move_of_the_host_A": 0.43, "guest_Bader_charge_e": -0.04, "segregation_energy_eV": -1.49}}, {"form": "in place of Co, 1.4 Å from the plane", "such_places_per_nm2": 1.17, "r²SCAN": {"site_without_the_guest": {"neighbours": "7 Si at a mean 2.34 Å and 3 Ta at a mean 3.02 Å", "Voronoi_volume_A3": 11.8}, "guest_off_that_site_A": 0.49, "guest_to_neighbours_A": {"Si": [2.43, 2.43, 2.46, 2.46, 2.6, 2.74, 2.75], "Ta": [2.79, 2.83, 3.34, 3.42], "Co": [3.25, 3.26, 3.86, 4.05]}, "guest_Voronoi_volume_A3": 14.4, "largest_move_of_the_host_A": 0.41, "guest_Bader_charge_e": -0.18, "segregation_energy_eV": -1.47}}, {"form": "in place of Co, 1.2 Å from the plane", "such_places_per_nm2": 1.17, "r²SCAN": {"site_without_the_guest": {"neighbours": "7 Si at a mean 2.27 Å", "Voronoi_volume_A3": 11.2}, "guest_off_that_site_A": 0.94, "guest_to_neighbours_A": {"Si": [2.46, 2.49, 2.53, 2.53, 2.57, 2.74, 2.75], "Ta": [2.73, 2.96, 3.27], "Co": [3.24, 3.54, 3.95, 4.0, 4.04]}, "guest_Voronoi_volume_A3": 14.9, "largest_move_of_the_host_A": 1.25, "guest_Bader_charge_e": 0.0, "segregation_energy_eV": -1.44}}, {"form": "in place of Co, 1.2 Å from the plane", "such_places_per_nm2": 1.17, "r²SCAN": {"site_without_the_guest": {"neighbours": "7 Si at a mean 2.32 Å and 3 Ta at a mean 3.08 Å", "Voronoi_volume_A3": 11.5}, "guest_off_that_site_A": 0.73, "guest_to_neighbours_A": {"Si": [2.42, 2.43, 2.45, 2.46, 2.61, 2.75, 2.77], "Ta": [2.79, 2.81, 3.36, 3.38], "Co": [3.25, 3.26, 3.86, 4.03]}, "guest_Voronoi_volume_A3": 14.3, "largest_move_of_the_host_A": 0.78, "guest_Bader_charge_e": -0.22, "segregation_energy_eV": -1.14}}, {"form": "in place of Co, 1.2 Å from the plane", "such_places_per_nm2": 1.17, "r²SCAN": {"site_without_the_guest": {"neighbours": "7 Si at a mean 2.33 Å and 3 Ta at a mean 2.98 Å", "Voronoi_volume_A3": 11.4}, "guest_off_that_site_A": 0.68, "guest_to_neighbours_A": {"Si": [2.42, 2.42, 2.44, 2.45, 2.63, 2.74, 2.74], "Ta": [2.79, 2.82, 3.35, 3.41], "Co": [3.23, 3.27, 3.89, 4.04]}, "guest_Voronoi_volume_A3": 14.2, "largest_move_of_the_host_A": 0.71, "guest_Bader_charge_e": -0.24, "segregation_energy_eV": -1.09}}, {"form": "off its site, 3.0 Å from the plane, with one Co site (the tightest) left empty 2.6 Å away", "such_places_per_nm2": 1.17, "r²SCAN": {"site_without_the_guest": {"neighbours": "7 Si at a mean 2.23 Å and 1 Ta at a mean 2.94 Å", "Voronoi_volume_A3": 10.5}, "guest_off_that_site_A": 2.6, "guest_to_neighbours_A": {"Si": [2.35, 2.41, 2.43, 2.47, 2.49, 2.53, 2.57, 2.62], "Co": [2.71, 2.74, 2.77, 2.78, 2.84]}, "guest_Voronoi_volume_A3": 11.8, "largest_move_of_the_host_A": 1.2, "guest_Bader_charge_e": 0.1, "segregation_energy_eV": -0.44}}], "lowest_form": {"segregation_energy_eV": {"r²SCAN": -1.73, "PBEsol": -1.72, "RPBE": -1.78}, "agreement": "The methods agree on the sign. In r²SCAN, PBEsol and RPBE the interface binds the guest. They span 0.06 eV, or 3% of the largest."}, "cohesion": {"method": "The cell is parted between its two materials by 13 Å of vacuum, with a dipole correction, and relaxed. The change in the work of separation is the guest's energy on the faces less that in its lowest form at the interface (Rice and Wang's measure), so a positive one strengthens it and a negative one embrittles it. This is ideal brittle parting, with no plasticity, and it matters only as far as the guest gathers there. r²SCAN relaxed 4 of the potential's forms on the faces. The two materials stay joined at the cell's second interface.", "lab_check": "This sort missed its lab check, of the sign of a guest's effect on adhesion. With the guest in the lowest form that counted on either face, r²SCAN (in some cases r²SCAN+rVV10) had the right sign in 12 of 13 cases where it lowers a measured adhesion, and in 6 of 11 where it raises one (3 of 11 before we found values on oxides' faces unsound, and stopped counting them). With the guest kept on the wire's face those were 9 of 13 and 9 of 11. Most of the measurements are loose, and a bare face can be far more reactive than a real one.", "with_the_guest_on_the_face_of_the_wire": {"form": "in place of Co, 0.2 Å beneath the outermost plane of the face of CoSi2", "r²SCAN": {"site_without_the_guest": {"neighbours": "7 Si at a mean 2.28 Å"}, "guest_off_that_site_A": 0.64, "guest_to_neighbours_A": {"Si": [2.38, 2.42, 2.43, 2.52, 2.62, 2.64, 2.65], "Co": [3.17, 3.2, 3.92, 3.96]}, "largest_move_of_the_host_A": 0.54, "guest_Bader_charge_e": -0.02, "change_in_work_function_eV": -0.23, "segregation_energy_eV": -0.81}, "change_in_work_of_separation_eV_per_guest": {"r²SCAN": 0.92, "PBEsol": 1.12, "RPBE": 1.15}, "at_this_coverage": {"r²SCAN": {"J_m2": 0.17, "percent_of_the_clean_work": 4.4}}, "agreement": "The methods agree on the sign. In r²SCAN, PBEsol and RPBE it raises the work of separation of the interface. They span 0.23 eV, or 20% of the largest."}, "with_the_guest_on_the_face_of_the_other_material": {"form": "1.9 Å beyond the outermost plane of the face of TaN, with one Co site left empty on the other face", "r²SCAN": {"site_without_the_guest": {"neighbours": "7 Si at a mean 2.28 Å"}, "guest_to_neighbours_A": {"Ta": [2.57, 2.57, 2.57]}, "largest_move_of_the_host_A": 0.13, "guest_Bader_charge_e": -0.64, "change_in_work_function_eV": -0.73, "segregation_energy_eV": 0.69}, "change_in_work_of_separation_eV_per_guest": {"r²SCAN": 2.42, "PBEsol": 2.9, "RPBE": 2.51}, "at_this_coverage": {"r²SCAN": {"J_m2": 0.45, "percent_of_the_clean_work": 11.7}}, "agreement": "The methods agree on the sign. In r²SCAN, PBEsol and RPBE it raises the work of this parting, which isn't the easiest. They span 0.48 eV, or 17% of the largest."}, "notes_on_the_results": {"doubts": ["The clean CoSi2 parts more easily within itself, so this isn't where the joint would break, and its own atoms may also gain by staying on the other face."]}}, "structure": {"about": "The lowest form at the interface, relaxed in r²SCAN, in Å, from the guest outwards. The interface is normal to z.", "cell": [[9.396, 3.255, 0.0], [-7.517, 6.51, 0.0], [-0.164, 0.915, 26.537]], "atoms": "W 0.00 0.00 0.00; Si 1.68 1.13 -1.41; Si 1.66 -1.82 0.30; Si -2.01 -1.52 0.15; Si 0.19 2.51 0.22; Si -2.15 0.77 -1.21; Si -0.24 -2.38 -1.30; Si -0.18 -0.23 -2.72; Ta 0.53 -1.09 2.46; Ta -0.41 1.61 2.41; Co 3.19 -0.20 -0.21; Ta -2.24 -0.45 2.38; Ta 2.41 1.05 2.33; Co -2.12 2.91 -0.24; Co -3.94 -0.44 -0.19; Si 3.36 2.10 0.18; Co 1.80 3.43 -0.88; N 0.88 0.55 3.85; Co 1.66 0.82 -3.62; Co 1.53 -3.73 -0.77; Co -2.10 0.80 -3.49; Ta -1.33 -3.23 2.32; Co -0.28 -2.42 -3.52; N -1.01 -1.60 3.85; Co -2.39 -3.62 -0.20; Si -0.38 4.18 -1.33; Si 3.46 -0.27 -2.73; Ta 3.41 -1.58 2.32; Si -0.31 -4.43 0.26; N -1.93 1.12 3.88; Si 3.45 -2.54 -1.32; Si -2.10 2.96 -2.72; Ta -3.13 2.23 2.43; Si -4.20 1.83 0.23; Si 1.65 3.00 -3.05; Ta 1.53 -3.77 2.25; Ta 1.55 3.76 2.30; Si -0.26 1.90 -4.33; N 1.85 -2.16 3.81; Si -3.91 -0.33 -2.77; Si 1.64 -1.35 -4.33; Si 1.66 -3.51 -2.98; Si -2.16 -3.50 -2.73; Si -2.14 -1.36 -4.31; N -0.03 3.28 3.81; Si 5.07 -1.37 0.16; N 3.71 0.03 3.75; Ta 0.58 -1.06 5.27; N 2.78 2.71 3.78; Co -0.26 4.11 -3.56; Si 5.26 0.77 -1.20; N -3.83 -1.06 3.77; Ta -5.02 0.04 2.32; Ta -0.35 1.66 5.28; Co 3.57 -2.42 -3.53; Ta 5.28 0.61 2.12; N -0.05 -4.33 3.76; Ta -2.25 -0.52 5.26; Si -5.54 0.69 -1.37; Ta 2.46 1.11 5.24; Si 3.55 1.88 -4.36; Si -3.94 1.92 -4.33; Si 1.66 0.80 -5.90; Si -2.09 0.79 -5.83; Ta -1.30 -3.23 5.23; N -4.74 1.66 3.79; Si -0.24 -4.58 -4.36; Si -0.23 -2.45 -5.85; Co 5.37 0.79 -3.47; Ta 3.40 -1.60 5.24; Ta -3.18 2.21 5.27; N 4.68 -2.65 3.81; Ta 1.52 -3.77 5.23; Ta 1.52 3.83 5.24; N 0.90 0.58 6.70; Co -0.22 1.88 -6.61; Co -5.81 0.81 -3.59; Co 1.66 -1.38 -6.61; N -1.00 -1.61 6.69; Ta 6.27 -2.16 2.28; Co -2.11 -1.37 -6.60; Si 5.40 -1.33 -4.35; N -1.92 1.12 6.70; Si -0.23 4.06 -5.86; Si 3.54 -2.45 -5.85; N 1.84 -2.15 6.69; Ta -5.07 0.03 5.23; Si -0.23 -0.30 -7.38; Ta 5.27 0.57 5.20; N -0.04 3.30 6.71; N 6.52 -0.50 3.74; N 3.71 0.03 6.68; Co 3.55 1.89 -6.62; N 2.77 2.75 6.70; N -3.82 -1.06 6.67; Co -3.97 1.88 -6.60; N -0.05 -4.32 6.70; Si 5.41 0.80 -5.82; Co -0.22 -4.62 -6.62; Si 1.66 2.97 -7.39; Si 3.54 -0.28 -7.37; Si -2.10 2.97 -7.36; Ta 0.58 -1.06 8.14; Ta -0.35 1.66 8.16; Si -5.86 0.80 -5.89; Si 1.66 -3.55 -7.37; N -4.75 1.66 6.69; Si -3.97 -0.29 -7.39; Ta 6.22 -2.13 5.23; Ta -2.24 -0.51 8.13; Si -2.10 -3.54 -7.39; N 4.66 -2.67 6.70; Ta 2.46 1.12 8.15; Co 5.42 -1.36 -6.62; Ta -1.31 -3.23 8.14; Ta 3.40 -1.59 8.15; Ta -3.18 2.21 8.14; Si -0.19 1.84 -8.90; Si 1.66 -1.39 -8.90; Ta 1.52 3.83 8.20; Si -2.09 -1.39 -8.90; Ta -1.30 4.37 8.15; N 6.52 -0.51 6.67; Ta -5.07 0.04 8.14; N 0.91 0.56 9.57; Ta 5.27 0.58 8.12; Co -0.21 -0.32 -9.70; N -1.00 -1.61 9.54; Si 3.55 1.89 -8.90; N -1.91 1.12 9.55; Si -3.96 1.86 -8.89; N 1.84 -2.15 9.59; Si -0.24 -4.66 -8.90; N -0.04 3.29 9.64; N 3.70 0.04 9.58; Co 1.67 2.94 -9.70; Co 3.55 -0.27 -9.67; Co -2.05 2.93 -9.66; N -3.82 -1.03 9.54; N 2.77 2.76 9.63; Co 1.64 -3.59 -9.67; Co -3.96 -0.31 -9.70; Ta -6.00 2.74 8.15; Si 5.44 -1.38 -8.90; Co -2.10 -3.56 -9.70; Si 1.66 0.78 -10.46; Si -2.08 0.77 -10.46; N -2.86 3.85 9.59; Si -0.21 -2.49 -10.47; N -4.74 1.69 9.57; Ta 0.54 -1.12 10.99; Si 3.55 -2.48 -10.25; Ta -0.36 1.63 11.05; Si -0.20 4.03 -10.46; Ta -2.24 -0.51 11.05; Ta 2.41 1.12 11.08; Si -3.97 -2.47 -10.47; Ta -1.34 -3.20 11.04; N 6.50 -0.51 9.56; Ta -3.10 2.21 10.99; Ta 3.39 -1.59 11.13; Si -0.16 -0.33 -11.93; Ta -1.28 4.42 11.08; Si -5.84 0.76 -10.46; Ta 1.52 3.83 11.29; Ta -5.03 0.06 11.04; Ta 5.23 0.65 10.98; Si 1.68 2.93 -11.94; Si -2.06 2.93 -11.90; Si 3.54 -0.30 -11.91; N -7.58 2.20 9.63; Si 1.66 -3.60 -11.91; Si -3.98 -0.29 -11.94; Si -2.11 -3.61 -11.94; Ta -5.97 2.71 11.07; Co 1.59 0.77 -12.87; Co -2.07 0.76 -12.93; Co 3.55 -2.50 -12.44; Co -0.22 -2.50 -12.95; Si -2.09 -1.41 -13.03; Si 1.67 -0.54 13.17; Si -0.40 2.89 13.20; Si -0.24 -3.79 13.20; Co -3.96 -2.49 -12.94; Si 3.30 2.67 13.20; Si -4.17 2.92 13.17; Co -5.80 0.68 -12.88; Si 5.16 -0.62 13.17; Co 7.37 -2.42 -12.87"}, "run_times": ["relaxations with the learned potential PET-MAD, which propose the guest's sites, 3 runs (96 to 189 atoms): 124 to 703 s each on 16 vCPUs (AMD EPYC).", "r²SCAN relaxation, 16 runs (96 to 189 atoms): 70 to 2,582 s each on 8 vCPUs (AMD EPYC, AMD EPYC 9755, Intel Xeon).", "r²SCAN single point, with a search for lower electronic states, in the DFT code, 2 runs (96 atoms): 477 to 877 s each on 8 vCPUs (AMD EPYC, Intel Xeon).", "PBEsol stresses of the perfect crystal, for its lattice, in the DFT code (3 atoms): 6 s on 16 vCPUs (AMD EPYC).", "PBEsol single point, with a search for lower electronic states, in the DFT code, 2 runs (96 atoms): 261 to 275 s each on 8 vCPUs (AMD EPYC, Intel Xeon).", "RPBE stresses of the perfect crystal, for its lattice, in the DFT code (3 atoms): 6 s on 16 vCPUs (AMD EPYC).", "RPBE single point, with a search for lower electronic states, in the DFT code, 2 runs (96 atoms): 225 to 378 s each on 8 vCPUs (AMD EPYC, AMD EPYC 9755).", "r²SCAN single point, with a search for lower electronic states, in the DFT code, 2 runs (189 atoms): 69 to 684 s each on one H200.", "r²SCAN single point, with a search for lower electronic states, in the DFT code, 7 runs (189 atoms): 1,512 to 3,787 s each on 16 vCPUs (AMD EPYC, Intel Xeon).", "PBEsol single point, with a search for lower electronic states, in the DFT code, 3 runs (189 atoms): 36 to 52 s each on one H100.", "PBEsol single point, with a search for lower electronic states, in the DFT code, 2 runs (189 atoms): 41 to 43 s each on one H200.", "RPBE single point, with a search for lower electronic states, in the DFT code, 3 runs (189 atoms): 49 to 52 s each on one H100.", "RPBE single point, with a search for lower electronic states, in the DFT code, 2 runs (189 atoms): 30 to 46 s each on one H200.", "r²SCAN relaxation (189 atoms): 21 s on one H200.", "r²SCAN relaxation, 6 runs (189 atoms): 20 to 44 s each on one H100.", "r²SCAN single point, with a search for lower electronic states, in the DFT code, 2 runs (189 atoms): 255 to 460 s each on one H100."]}